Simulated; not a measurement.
{"formula": "Ge", "space_group": "Fd-3m", "property": "point defect", "of": {"defect": "Y on Ge's site"}, "method": {"name": "r²SCAN supercell at one k-point, searched from several starting structures in PBEsol, corrected for its size, and set against HSE06's band edges, with the energies from a larger supercell of 256 atoms", "program": "VASP 6.6.1, with our DFT code for the band edges and the permittivity, and pydefect 0.10.1 for the correction", "known_error": "This sort of defect wasn't checked systematically, but donors' levels deeper than 0.1 eV were 0.4 eV from measured ones on average, and anion vacancies' 0.6 eV; formation energies were 0.5 eV off for Schottky and Frenkel pairs, nearly all in halides, and a like calculation of neutral oxygen vacancies was 0.8 eV off; those tests had no larger supercell. This method failed a later check on impurities in Ge, which was that check's only host with a gap under 1 eV. It missed 7 of 21 measured levels, and we allowed at most a fifth. With each missed one put at a band edge, it was off by 24% of the gap on average, and a guess of mid-gap by 23%. That leaves out 9 more, which it hadn't settled or hadn't been run for. None of our checks against measurement used the larger supercell that is used here, or its k-point."}, "notes": ["Charges from +1 to −1 were calculated, in a supercell of 54 atoms whose images lie 12.0 Å apart. There, at one mean-value k-point, away from Γ, VASP relaxed eleven defect structures with PBEsol, and then, with r²SCAN, the best at each charge that the defect held. A relaxation stops, often at its first step in the second functional, once it is predicted to gain under 4 meV more in the first or 8 meV in the second, and that gain is counted. One that runs out of steps may have up to 50 meV left. The size correction (after Kumagai and Oba) uses a static permittivity of 17.5. Across a direct gap of only 0.37 eV that permittivity may be too large, and so the correction too small."], "caution": "Some of these results are doubtful; see the notes after them.", "values": {"host_band_gap_eV": 0.77, "stable_charges": [1, -1], "further_charges_may_be_stable": true, "transition_levels": [{"charges": "+1/-1", "above_valence_band_eV": 0.03, "below_conduction_band_eV": 0.74}], "formation_energy_with_fermi_level_at_valence_band_top_eV": {"+1": 3.51, "-1": 3.56}, "formation_energy_with_fermi_level_in_mid_gap_eV": 3.18, "growth_for_these_energies": {"favours_the_defect": "most", "chemical_potentials_from_elements_at_0_K_eV": {"Y": -2.06, "Ge": 0.0}, "in_equilibrium_with": ["elemental Ge", "solid Y₃Ge₅ from the Materials Project"]}}, "structure": {"origin_choice": 2, "cell": {"a": 5.673}, "sites": [["Ge", "8a", 0.125, 0.125, 0.125]], "relaxed_in": "r²SCAN", "starting_structure": "a measured one from the Crystallography Open Database"}, "ground_state": {"method": "r²SCAN", "program": "our DFT code", "energy_above_hull_meV_per_atom": 0, "magnetic_order": "none"}, "notes_on_the_results": {"notes": ["Aligned by the mean electrostatic potential, HSE06's valence-band top lies 0.12 eV below r²SCAN's, and its conduction-band bottom 0.24 eV above r²SCAN's, whose gap is 0.41 eV with the supercell's settings. Unless it is said below, a deep level stays put while those edges move, so its depth changes by that edge's shift.", "With r²SCAN, VASP also relaxed the states that come within 1 eV of being stable in a larger supercell, of 256 atoms whose images lie 19.7 Å apart, and corrected them likewise. That changed their energies by +0.77 eV at +1, +0.50 eV at 0 and +0.33 eV at −1. That cell is body-centred cubic, and its one k-point, the zone's corner P, at (¼, ¼, ¼), keeps the whole symmetry of a tetrahedral site. The first cell's k-point doesn't, and so it splits degenerate levels, and can lower a defect's energy and distort it falsely. So a distortion that is described here may be partly or wholly false. The results include those changes, while the structures and the energy of any state that wasn't run there are the first cell's. Counting from the valence-band top, the first cell alone gave (+1/−1) at 0.25 eV. A still larger cell might move (+1/−1) and the formation energy by up to as much again, either way.", "The structure changes from the first supercell to the larger, by about 0.7 Å at a charge of +1 and 0.4 Å at a charge of 0. So the energy at such a charge is that of the new form, while any structure that is described for it is the first cell's, which a larger crystal may not have.", "The level (+1/−1) takes more than one electron at once, but there the charge 0 lies 0.01 eV higher by a hydrogen-like estimate, so near that a negative U isn't shown.", "At a charge of −1, it has 7 Ge at 2.78 to 3.29 Å, where Ge had 4 Ge at 2.46 Å, and lies 1.1 Å off the site, and one Ge atom has moved 1.6 Å away from the defect's site. At a charge of +1, it has 4 Ge at 2.71 to 2.92 Å, where Ge had 4 Ge at 2.46 Å, and lies 1.2 Å off the site, and one Ge atom has moved 1.0 Å away from the defect's site.", "These energies put the crystal 1 meV per atom above its competing phases of other formulas, which is within the functional's error, so it is taken as level with them, which narrows the chemical potentials' range or fixes them.", "The level (+1/−1) lies so near the valence-band top that the charge +1 may not be stable. At a charge of +1 and 0 the larger supercell changed the energy by far more than is usual, which may come from the first cell's k-point or from a change of structure, so the energies and levels there are less sure. Only the nearest neighbours are listed, so longer bonds may be left out. Where Y has a partly filled d shell, its levels are less sure, since r²SCAN misplaces such a shell.", "The remaining notes are on the crystal's structure and ground state.", "In r²SCAN, a gap as narrow as this crystal's is often half the real one, or less."]}, "run_times": {"this_property": ["Our DFT code, r²SCAN single point (2 atoms, 6×6×6 k-mesh): 4 s on 4 vCPUs (Intel Xeon).", "Our DFT code, HSE06 single point with band energies (2 atoms, 7×7×7 k-mesh, bands at 3 k-points): 10 s on 16 vCPUs (AMD EPYC).", "Our DFT code, r²SCAN single point with band energies (2 atoms, 7×7×7 k-mesh, bands at 4 k-points): 5 s on 4 vCPUs (Intel Xeon).", "Our DFT code, r²SCAN DFPT Γ-point phonons, permittivity and Born charges with their ground state (2 atoms, 9×9×9 k-mesh, further k-points of its own for the field's response): 20 s on 4 vCPUs (Intel Xeon).", "pydefect, finite-size charge corrections, 12 runs: 2 to 6 s each on 4 vCPUs (AMD EPYC), summing to 33 s.", "Its runs, timed or not, include those on the perfect crystal, and any on an element, but not those behind its hull of competing phases."]}}